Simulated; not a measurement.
{"formula": "Ca3PN", "space_group": "Pm-3m", "property": "quasiparticle band gap", "method": {"name": "G₀W₀ from r²SCAN, without phonons or spin–orbit coupling", "program": "dft", "known_error": "In our tests on 44 semiconductors without heavy atoms, none an oxide, G₀W₀ from r²SCAN missed the measured band gap by 0.15 eV on average, and was more often too wide."}, "notes": ["Excitons absorb light below this gap: by some tens of meV in a covalent semiconductor, by up to several tenths of an eV in an oxide, and by 1 to 4 eV where molecular ions or separate groups, such as NO₂⁻ or VO₄³⁻, hold them.", "The DFT code gives the quasiparticle levels, and our own scripts extrapolate them in plane waves and k-points and interpolate them onto a denser mesh of k-points.", "The remaining notes are on the crystal's structure and ground state.", "A real form can lie above another if it is made at high pressure or temperature. DFT can also misrank two forms, as r²SCAN puts rutile above anatase, and hcp Co above bcc."], "caution": "The crystal's structure or ground state is in some doubt; see the notes after the results.", "values": {"band_gap_eV": 2.07, "gap_type": "direct", "valence_top_at": "Γ", "conduction_bottom_at": "Γ", "least_direct_gap_eV": 2.07, "numerical_error_eV": 0.06, "quasiparticle_weight_at_valence_top": 0.74, "quasiparticle_weight_at_conduction_bottom": 0.78, "gap_between_the_same_states_in_r²SCAN_eV": 1.14, "gap_between_the_same_states_with_bare_exchange_eV": 7.8}, "structure": {"cell": {"a": 4.699}, "sites": [["Ca", "3c", 0, 0.5, 0.5], ["P", "1a", 0, 0, 0], ["N", "1b", 0.5, 0.5, 0.5]], "relaxed_in": "r²SCAN", "starting_structure": "a calculated one from the Materials Project"}, "ground_state": {"method": "r²SCAN", "program": "dft", "energy_above_hull_meV_per_atom": 28, "band_gap_eV": 1.14, "magnetic_order": "none"}, "notes_on_the_results": {"notes": ["On 125 k-points, with the screening and the empty bands cut off at 100 eV, G₀W₀'s gap is an unconverged 1.77 eV. Extrapolating the mesh, from 54 and 125 points, changes that by +0.04 eV. Extrapolating the basis, by runs with harder PAW files and cutoffs of up to 400 eV on a coarser mesh, and by a remainder that is fitted to higher cutoffs in small cells, changes it by +0.27 eV. The numerical error is about ±0.06 eV, mostly from the basis.", "The remaining notes are on the crystal's structure and ground state.", "The crystal lies 28 meV per atom above another structure of this formula, one built by analogy with a form of Ca₃AsN, in space group Pnma."]}, "run_times": {"this_property": ["G₀W₀@r²SCAN quasiparticle energies with their ground state, 6 runs (5 atoms): from 6 s (4 k-points, 256 bands, 100 eV screening cutoff) to 38 s (4 k-points, 1,905 bands, 400 eV screening cutoff) on 4 vCPUs (AMD EPYC), summing to 92 s.", "r²SCAN single point with band energies (5 atoms, 5×5×5 k-mesh, bands at 6 k-points): 4 s on 4 vCPUs (AMD EPYC).", "Together these used 6.4 vCPU-minutes."]}}